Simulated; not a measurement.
{"series": "Loss of an alkene from X in InMe2X, in the gas", "what_changes": "the ligand X", "about": "These values are gathered from the members' own records, and the series may have further members that aren't given here. A pair of members is compared in the methods that have both. The methods disagree on it if two put it in opposite orders, each by more than any stated margin, and it's otherwise too close to tell if one is within that margin. Signs are counted likewise. A percentage is null where the mean size is within the margin. Agreement between methods doesn't show that they're right.", "quantities": [{"quantity": "the reaction's enthalpy at 298 K, in kJ/mol", "methods_and_checks": ["Single points, in Gaussian bases, on PBE0-D3(BJ) structures, with shared vibrational and spin–orbit terms. CCSD(T) is in a triple-zeta basis, with MP2's correction to quadruple zeta. A member may never have been made. The check that follows covers only the members that are marked as within it. On 16 measured enthalpies of reductive elimination (of H2, CH4, SiH4 or a halogen, mostly from groups 13 and 14), ωB97M-V is off by a mean of 11 kJ/mol (3.7%), and passes the marks that were set beforehand."], "members": [{"member": "InMe2(NHEt) (X = NHEt, ethylamido)", "ωB97M-V": 62.5, "PBE0-D3(BJ)": 77.9, "r²SCAN-D4": 69.1, "ωB97M(2)": 65.5, "CCSD(T)": 61.0}, {"member": "InMe2(NHiPr) (X = NHiPr, isopropylamido)", "ωB97M-V": 63.0, "PBE0-D3(BJ)": 74.2, "r²SCAN-D4": 66.7, "ωB97M(2)": 67.1, "CCSD(T)": 64.1}, {"member": "InMe2(NHtBu) (X = NHtBu, tert-butylamido)", "ωB97M-V": 61.7, "PBE0-D3(BJ)": 67.5, "r²SCAN-D4": 62.1, "ωB97M(2)": 66.2, "CCSD(T)": 64.5}, {"member": "InMe2(NEtMe) (X = NEtMe, ethylmethylamido)", "ωB97M-V": 78.1, "PBE0-D3(BJ)": 92.1, "r²SCAN-D4": 84.4, "ωB97M(2)": 81.5, "CCSD(T)": 76.9}, {"member": "InMe2(NEt2) (X = NEt2, diethylamido)", "ωB97M-V": 73.3, "PBE0-D3(BJ)": 86.9, "r²SCAN-D4": 78.5, "ωB97M(2)": 76.6, "CCSD(T)": 72.2}, {"member": "InMe2(NiPr2) (X = NiPr2, diisopropylamido)", "ωB97M-V": 66.0, "PBE0-D3(BJ)": 73.5, "r²SCAN-D4": 65.7, "ωB97M(2)": 68.8, "CCSD(T)": 66.2}, {"member": "InMe2(OiPr) (X = OiPr, isopropoxo)", "ωB97M-V": 58.3, "PBE0-D3(BJ)": 66.9, "r²SCAN-D4": 63.1, "ωB97M(2)": 60.6, "CCSD(T)": 56.9}, {"member": "InMe2(OtBu) (X = OtBu, tert-butoxo)", "ωB97M-V": 59.6, "PBE0-D3(BJ)": 63.3, "r²SCAN-D4": 61.0, "ωB97M(2)": 61.9, "CCSD(T)": 59.5}, {"member": "InMe2(StBu) (X = StBu, tert-butanethiolato)", "ωB97M-V": 64.8, "PBE0-D3(BJ)": 72.2, "r²SCAN-D4": 64.2, "ωB97M(2)": 69.2, "CCSD(T)": 67.6}], "agreement": {"margin": 4.0, "all methods": {"on_each_member's_sign": {"agree": 9, "disagree": 0}, "on_each_pair's_order": {"agree": 17, "disagree": 2, "too_close_to_tell": 17}}, "PBE0-D3(BJ) against ωB97M-V": {"on_each_member's_sign": {"agree": 9, "disagree": 0}, "on_each_pair's_order": {"agree": 22, "disagree": 0, "too_close_to_tell": 14}, "mean_difference": 9.69, "mean_absolute_difference_as_percent_of_the_mean_size": 14.8, "mean_absolute_difference_in_changes_between_members_as_percent_of_their_mean_size": 66.7}, "r²SCAN-D4 against ωB97M-V": {"on_each_member's_sign": {"agree": 9, "disagree": 0}, "on_each_pair's_order": {"agree": 17, "disagree": 0, "too_close_to_tell": 19}, "mean_difference": 3.06, "mean_absolute_difference_as_percent_of_the_mean_size": 5.0, "mean_absolute_difference_in_changes_between_members_as_percent_of_their_mean_size": 47.0}, "ωB97M(2) against ωB97M-V": {"on_each_member's_sign": {"agree": 9, "disagree": 0}, "on_each_pair's_order": {"agree": 21, "disagree": 0, "too_close_to_tell": 15}, "mean_difference": 3.34, "mean_absolute_difference_as_percent_of_the_mean_size": 5.1, "mean_absolute_difference_in_changes_between_members_as_percent_of_their_mean_size": 13.8}, "CCSD(T) against ωB97M-V": {"on_each_member's_sign": {"agree": 9, "disagree": 0}, "on_each_pair's_order": {"agree": 21, "disagree": 0, "too_close_to_tell": 15}, "mean_difference": 0.178, "mean_absolute_difference_as_percent_of_the_mean_size": 2.1, "mean_absolute_difference_in_changes_between_members_as_percent_of_their_mean_size": 27.2}}}, {"quantity": "the saddle point's enthalpy over the separate reactants at 298 K, in kJ/mol", "methods_and_checks": ["Single points, in Gaussian bases, on PBE0-D3(BJ) structures, with shared vibrational and spin–orbit terms. CCSD(T) is in a triple-zeta basis, with MP2's correction to quadruple zeta. A member may never have been made. The check that follows covers only the members that are marked as within it. A check on 9 measured activation energies (of β-hydride elimination from alkyls of B, Al and Ga, and of the decay of SiH4, Si2H6 and GeH4) missed its marks, as only 5 gave a saddle in PBE0. With ωB97M-V added for such saddles, 9 of the same cases give one, and ωB97M-V is off by a mean of 10 kJ/mol (6.3%), and most on Si2H6, whose saddle lies under its products. Its changes between like molecules are 83% off, and too few are clear for a verdict."], "members": [{"member": "InMe2(NHEt) (X = NHEt, ethylamido)", "ωB97M-V": 266.6, "PBE0-D3(BJ)": 252.4, "r²SCAN-D4": 246.7, "ωB97M(2)": 269.2, "CCSD(T)": 265.2}, {"member": "InMe2(NHiPr) (X = NHiPr, isopropylamido)", "ωB97M-V": 270.9, "PBE0-D3(BJ)": 258.4, "r²SCAN-D4": 251.7, "ωB97M(2)": 274.7, "CCSD(T)": 271.4}, {"member": "InMe2(NHtBu) (X = NHtBu, tert-butylamido)", "ωB97M-V": 268.7, "PBE0-D3(BJ)": 260.4, "r²SCAN-D4": 258.2, "ωB97M(2)": 274.3, "CCSD(T)": 272.3}, {"member": "InMe2(NEtMe) (X = NEtMe, ethylmethylamido)", "ωB97M-V": 262.7, "PBE0-D3(BJ)": 252.6, "r²SCAN-D4": 247.3, "ωB97M(2)": 265.4, "CCSD(T)": 261.8}, {"member": "InMe2(NEt2) (X = NEt2, diethylamido)", "ωB97M-V": 259.1, "PBE0-D3(BJ)": 248.3, "r²SCAN-D4": 242.7, "ωB97M(2)": 261.9, "CCSD(T)": 258.6}, {"member": "InMe2(NiPr2) (X = NiPr2, diisopropylamido)", "ωB97M-V": 269.6, "PBE0-D3(BJ)": 260.0, "r²SCAN-D4": 254.5, "ωB97M(2)": 273.4, "CCSD(T)": 270.9}, {"member": "InMe2(OiPr) (X = OiPr, isopropoxo)", "ωB97M-V": 250.3, "PBE0-D3(BJ)": 242.9, "r²SCAN-D4": 235.6, "ωB97M(2)": 253.0, "CCSD(T)": 253.3}, {"member": "InMe2(OtBu) (X = OtBu, tert-butoxo)", "ωB97M-V": 249.2, "PBE0-D3(BJ)": 240.6, "r²SCAN-D4": 231.6, "ωB97M(2)": 250.8, "CCSD(T)": 252.1}, {"member": "InMe2(StBu) (X = StBu, tert-butanethiolato)", "ωB97M-V": 249.0, "PBE0-D3(BJ)": 228.3, "r²SCAN-D4": 205.2, "ωB97M(2)": 252.3, "CCSD(T)": 248.5}], "agreement": {"margin": 4.0, "all methods": {"on_each_member's_sign": {"agree": 9, "disagree": 0}, "on_each_pair's_order": {"agree": 25, "disagree": 0, "too_close_to_tell": 11}}, "PBE0-D3(BJ) against ωB97M-V": {"on_each_member's_sign": {"agree": 9, "disagree": 0}, "on_each_pair's_order": {"agree": 26, "disagree": 0, "too_close_to_tell": 10}, "mean_difference": -11.4, "mean_absolute_difference_as_percent_of_the_mean_size": 4.4, "mean_absolute_difference_in_changes_between_members_as_percent_of_their_mean_size": 41.4}, "r²SCAN-D4 against ωB97M-V": {"on_each_member's_sign": {"agree": 9, "disagree": 0}, "on_each_pair's_order": {"agree": 25, "disagree": 0, "too_close_to_tell": 11}, "mean_difference": -19.2, "mean_absolute_difference_as_percent_of_the_mean_size": 7.4, "mean_absolute_difference_in_changes_between_members_as_percent_of_their_mean_size": 82.4}, "ωB97M(2) against ωB97M-V": {"on_each_member's_sign": {"agree": 9, "disagree": 0}, "on_each_pair's_order": {"agree": 26, "disagree": 0, "too_close_to_tell": 10}, "mean_difference": 3.21, "mean_absolute_difference_as_percent_of_the_mean_size": 1.2, "mean_absolute_difference_in_changes_between_members_as_percent_of_their_mean_size": 11.6}, "CCSD(T) against ωB97M-V": {"on_each_member's_sign": {"agree": 9, "disagree": 0}, "on_each_pair's_order": {"agree": 26, "disagree": 0, "too_close_to_tell": 10}, "mean_difference": 0.889, "mean_absolute_difference_as_percent_of_the_mean_size": 0.6, "mean_absolute_difference_in_changes_between_members_as_percent_of_their_mean_size": 20.9}}}]}